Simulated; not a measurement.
{"formula": "CaNb2Ru3", "space_group": "P4/mmm", "property": "optical response and colour of a metal", "method": {"name": "r²SCAN", "program": "dft", "known_error": "In our tests on 21 metals, its reflectance near 633 nm missed the measured one by 4 percentage points in the median, but by 19 to 28 in copper, TiN and AuAl₂, and in an earlier test by 38 in VN."}, "notes": ["The spectrum is that of independent particles, without local fields or spin–orbit coupling. The free electrons' damping isn't calculated, but taken as 0.1 eV. The transitions between bands are smeared by 0.1 eV, and their lifetimes, which would smooth peaks and dips, are left out.", "A reflectance is a flat surface's at normal incidence, and the colour is that of its mirror reflection in daylight. They and ε are means over polarisations. The film is free-standing and has that mean ε, and the sunlight is AM1.5G. The sphere is far smaller than the wavelength, and a value for a range is a mean over photon energy. The dip is the lowest clear local minimum from 390 to 750 nm, and its place is only rough.", "The lowest plasmon is taken as the first energy at which ε₁ rises through zero with an ε₂ under 2, or under 5 if that zero is sharp. The strongest peak of energy loss can lie far higher. Over 8 eV ε₁ often grazes zero, so the plasmon can be many eV wide, and another zero could have counted. Its energy hasn't been tested against measurement."], "values": {"unscreened_plasma_energy_of_free_electrons_eV": 2.45, "polarisation_of_plasmon_and_onset": "none, as they are those of the mean ε", "lowest_plasmon_eV": 11.11, "interband_onset_eV": null, "reflectance_percent": {"450 nm": 57, "550 nm": 56, "633 nm": 55, "650 nm": 56}, "permittivity_at_633_nm": {"ε1": 6.8, "ε2": 28}, "dip_in_reflectance": {"wavelength_nm": 500, "reflectance_percent": 54}, "interband_ε2": {"0.5 eV": 52, "0.75 eV": 45, "1 eV": 43, "1.25 eV": 36, "1.5 eV": 36, "2 eV": 28, "3 eV": 22, "5 eV": 14}, "colour_CIELAB": {"L*": 79, "a*": 1, "b*": -1, "C*": 1}, "sunlight_absorbed_by_an_opaque_piece_percent": 42, "daylight_through_a_10_nm_film_percent": 16, "width_of_hyperbolic_range_eV": 0.0, "absorption_of_a_small_sphere_in_water_um2_per_um3": {"400 to 700 nm": 9.1, "700 to 1350 nm": 3.2}, "mean_interband_ε2_from_800_to_2500_nm": 41}, "structure": {"cell": {"a": 3.185, "c": 10.195}, "sites": [["Ca", "1a", 0, 0, 0], ["Nb", "2g", 0, 0, 0.3385], ["Ru", "1d", 0.5, 0.5, 0.5], ["Ru", "2h", 0.5, 0.5, 0.2073]], "relaxed_in": "r²SCAN", "starting_structure": "a calculated one from the Alexandria database"}, "ground_state": {"method": "r²SCAN", "program": "dft", "energy_above_hull_meV_per_atom": 9, "magnetic_order": "none"}, "notes_on_the_results": {"notes": ["The free electrons' plasma energy is 2.45 eV (2.4 across c and 2.5 along c). The mean ε₁ first rises through zero at 0.31 eV, but with an ε₂ of 83 that is too damped to count as a plasmon. The lowest zero that is sharp, or has little loss, is the plasmon at 11.11 eV.", "The mean ε₂ of the transitions between bands is already over 1 at 0.3 eV, the lowest energy that is looked at, so no onset is given. A clear window, in which it stays under 1 just above the plasmon, is looked for only where the plasmon lies under 5 eV.", "At 633 nm, by axis, ε is 8.7 + 34i across c and 3.1 + 17i along c. Depending on the polarisation, it reflects 59% across c and 48% along c, a contrast of 11 points.", "The absorption of a small sphere of it in water has no strong, clear peak between 0.5 and 5 eV, but rises to 39 μm² per μm³ by 5 eV. The sphere's plasmon needs ε₁ near −3.5 and a small ε₂.", "From 2.78 eV to 3.52 eV, ε₁ is negative for one polarisation and positive for another, and that is the widest of several such stretches. But to count as hyperbolic it has to be larger in size than ε₂ in both, and no such range is 0.05 eV wide. Within that stretch it comes nearest at 2.92 eV, where ε is −2.9 + 26i across c and 5.0 + 20i along c."]}, "run_times": {"this_property": ["r²SCAN single point with independent-particle optics (6 atoms, 588 k-points, 62 empty bands): 16 min on 4 vCPUs (AMD EPYC)."]}}